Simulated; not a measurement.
{"fragment": "TaNBr3", "formula": "TaNBr3", "face": "ε-TaN(10-11)", "about": "Part of a network of reactions for the thermal atomic layer deposition of TaN on itself. The slab was cut from the crystal at rev-vdW-DF2's lattice (a = 5.210, c = 2.913 Å), and is 9.2 Å thick, with its lowest 58% of atoms held and N outermost. In rev-vdW-DF2 it had the lowest surface energy of 12 endings with the film's own formula, of 4 low-index faces that aren't polar, each in its smallest cell. In rev-vdW-DF2's tests of this slab with Cl, CO and an adatom, a finer k-mesh than the energies' moved an energy of adsorption by up to 0.02 eV (0.7%), a wider cell (where the site was the same) by 0.006 eV (0.3%), and more held layers by 0.03 eV (1.1%), where the percentages are of those energies' mean size. Vibrations are taken on a rigid slab, so by the reduced mass the stretch of a bond to one of its N, other than H's, can be a quarter or more too low. The film is taken to be this form of the crystal, though it may grow in another, or be amorphous.", "method": "Plane-wave PAW DFT. rev-vdW-DF2 made the structures and vibrations, from starts that learned potentials proposed, and r²SCAN+rVV10, optB88-vdW and RPBE are single points on those structures. optB88-vdW is close kin to rev-vdW-DF2, so their agreement shows little, and RPBE has no dispersion, so it binds large fragments too weakly. A star marks what is adsorbed. Each fragment is alone in its cell on a clean face, where a film that grows is crowded and rough. Energies are electronic, with no zero-point energy unless they say so. The slab is Ta48N48, with its lowest 56 atoms held, in a cell of 1.12 nm² by 27.5 Å, with a dipole correction. Its k-mesh is 2×2 shifted for structures and 3×3 shifted for energies, which are extrapolated from a Gaussian smearing of 0.2 eV. Each energy had a search for lower electronic states. rev-vdW-DF2's also tested for a magnet, and the other methods have spin only where it found one. Free molecules and solids were relaxed in rev-vdW-DF2 too, in cells and meshes of their own, and each method has one cutoff for them and the slab. Atoms count as bonded within 1.22 times the sum of their covalent radii plus 0.1 Å, and hollows of different stacking aren't told apart. Wavenumbers are with the slab held still, so by the reduced mass the stretch of a bond to one of its atoms is too low, by up to about half where that atom is much the lighter.", "search": "The learned potential PET-MAD relaxed 112 starts, which were made by docking it at random sites. It then tried 96 changes to the lowest. Another learned potential relaxed 144 more starts. DFT relaxed 3 of the proposed structures.", "known_errors": ["Against 9 binding energies of H, O and small molecules on Ru, Rh and Ir, derived from measurements, the mean absolute error was 0.33 eV (29% of the mean size) in rev-vdW-DF2, 0.49 (43%) in r²SCAN+rVV10, 0.33 (29%) in optB88-vdW and 0.29 (25%) in RPBE. In rev-vdW-DF2, all of them were too strong. RPBE's error is mostly that of NH₃ and two alkanes, which it binds too weakly or not at all. In rev-vdW-DF2, 7 differences between them of over 0.2 eV (0.61 on average) were 25% off, and 100% had the right sign. So rev-vdW-DF2 missed our pass mark (0.2 eV and 25%, with differences under 50% off and 85% right in sign). Trends between faces are barely tested. No measured case had a halogen, a precursor or a large ligand, or was on Mo or a compound.", "In all 26 whole reactions that were checked against tabulated enthalpies (of metal halides, carbonyls and RuO₄), all four methods put the way from the gaseous precursor to the film too far uphill, by a mean 1.6 to 1.9 eV a molecule (47% to 57% of the mean size). Their spread doesn't show this error, and how it's shared among the steps is unknown.", "A random 75 early fragments were searched again, about three times as hard and from another seed. In rev-vdW-DF2 that found a state over 0.1 eV lower (3% of a mean formation energy) in 6 of them, by at most 0.8 eV. The larger ones among them had had about 50 to 65 starts on PET-MAD, where later ones have 112."], "first_starts_that_became_something_else_on_PET-MAD": {"TaNBr2* + Br*": 60, "TaNBr* + 2 Br*": 7}, "formation_energy_eV": {"reaction": "Ta(solid) + 3 HBr(g) + NH3(g) → TaNBr3* + 3 H2(g)", "rev-vdW-DF2": -7.5, "r²SCAN+rVV10": -7.99, "optB88-vdW": -7.92, "RPBE": -5.94, "range": "2.05 eV, 28% of their mean size (0.49 eV without RPBE)", "signs": "agree"}, "in_rev-vdW-DF2": {"bonded": "Ta to 1 N and 2 Ta; Br to 1 Ta (×2); N to 2 Ta", "bonds_to_the_slab_Å": {"Ta1–N(s)": [2.02], "Ta1–Ta(s)": [2.93, 3.26], "Br3–Ta(s)": [2.69], "Br4–Ta(s)": [2.7], "N5–Ta(s)": [2.1, 2.22]}, "own_bonds_Å": {"Ta1–Br2": 2.5, "Ta1–Br3": 2.58, "Ta1–Br4": 2.84, "Ta1–N5": 1.85}, "bader_charge_e": -0.96, "bader_charges_e": {"Ta1": 2.11, "Br2": -0.54, "Br3": -0.53, "Br4": -0.57, "N5": -1.43}, "work_function_eV": {"clean": 4.28, "with_it": 4.79}, "d_band_centre_of_the_bonded_atoms_when_clean_eV": 0.86, "largest_move_of_a_slab_atom_Å": 0.12, "wavenumbers_cm-1": "31 36 46 54 73 108 130 133 149 160 200 248 292 427 828", "poses_and_their_eV_above_it_on_the_structures_mesh": [["Ta to 1 N and 2 Ta; Br to 1 Ta (×2); N to 2 Ta", 0.0], ["Ta to 2 N and 4 Ta; Br to 2 Ta (×2); N to 2 Ta", 0.07]], "structure_Å": "Ta1 0.00 0.00 1.62; Br2 0.19 0.64 4.03; Br3 -1.90 -1.69 2.08; Br4 2.83 -0.04 1.84; N5 -0.59 1.47 0.65; Ta(s) 0.00 0.51 -1.26; Ta(s) -1.27 -2.12 -0.50; N(s) 0.52 -1.16 0.06; Ta(s) 4.10 0.52 -0.47; Ta(s) -1.25 3.10 -0.48"}, "run_times": ["a search for a fragment's poses with the learned potential PET-MAD (101 atoms): 716 s on 16 vCPUs (Intel Xeon).", "relaxations with a learned potential, and not DFT (101 atoms): 21 s on one shared H100.", "rev-vdW-DF2 relaxation of a slab, 4 runs (96 to 101 atoms): 72 to 822 s each on 16 vCPUs (AMD EPYC, Intel Xeon).", "rev-vdW-DF2 single point on a slab, with a search for lower electronic states, 4 runs (96 to 101 atoms): 88 to 675 s each on 16 vCPUs (AMD EPYC, Intel Xeon).", "r²SCAN+rVV10 single point on a slab, with a search for lower electronic states, 2 runs (96 to 101 atoms): 246 to 280 s each on 16 vCPUs (AMD EPYC).", "optB88-vdW single point on a slab, with a search for lower electronic states, 2 runs (96 to 101 atoms): 127 to 272 s each on 16 vCPUs (Intel Xeon).", "RPBE single point on a slab, with a search for lower electronic states, 2 runs (96 to 101 atoms): 83 to 103 s each on 16 vCPUs (Intel Xeon).", "rev-vdW-DF2 force constants of an adsorbate by finite differences in the DFT code (101 atoms): 981 s on 16 vCPUs (Intel Xeon)."]}